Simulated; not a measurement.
{"formula": "LaRh3", "space_group": "R-3m", "property": "phonon-limited electrical resistivity", "method": {"name": "Harmonic phonons and their coupling to the electrons by linear response in r²SCAN, without spin–orbit coupling, and then the Boltzmann equation, whose result our own script scales to the converged plasma energy", "program": "dft", "known_error": "In our tests it gave 0.35 to 1.6 times the measured resistivities of 37 compounds, and typically 0.85 times."}, "notes": ["The mesh of phonons stands for a supercell 15 Å wide. The electrons' smearing of 0.4 eV, with which the phonons were calculated, can hide a weak charge-density wave. For the sums over the Fermi surface, the phonons and their coupling were interpolated onto a much denser mesh.", "The resistivity that is given without an axis is the inverse of the conductivity's mean over directions, the mean free path is a mean too, and the plasma energy a root mean square.", "In our tests on 20 superconductors, λ in r²SCAN was typically 1.5 times the value inferred from experiment."], "caution": "Some of these results are doubtful; see the notes after them.", "structure": {"cell": {"a": 5.318, "c": 26.576}, "sites": [["La", "3a", 0, 0, 0], ["La", "6c", 0, 0, 0.1382], ["Rh", "3b", 0, 0, 0.5], ["Rh", "6c", 0, 0, 0.3324], ["Rh", "18h", 0.1674, 0.8326, 0.2525]], "relaxed_in": "r²SCAN", "starting_structure": "a measured one from the Crystallography Open Database"}, "values": {"resistivity_300K_microohm_cm": 92, "resistivity_by_axis_300K_microohm_cm": {"a": 88, "c": 100}, "resistivity_rise_300K_percent_per_K": 0.34, "resistivity_77K_microohm_cm": 20, "resistivity_of_8nm_wire_along_best_of_three_axes_300K_microohm_cm": 100, "current_weighted_mean_free_path_300K_nm": 1.5, "drude_lifetime_300K_fs": 3.8, "electronic_thermal_conductivity_by_wiedemann_franz_300K_W_per_m_K": 8.0, "plasma_energy_eV": 3.7, "plasma_energy_by_axis_eV": {"a": 3.9, "c": 3.3}, "root_mean_square_fermi_speed_1e6_m_per_s": 0.31, "states_of_both_spins_at_fermi_level_per_eV_per_atom": 0.99, "electron_phonon_coupling_lambda": 1.12, "transport_electron_phonon_coupling": 1.18, "phonon_energy_below_which_half_of_the_transport_coupling_lies_meV": 6.4, "phonon_energy_below_which_half_of_the_resistivity_at_77K_lies_meV": 5.6}, "ground_state": {"method": "r²SCAN", "program": "dft", "energy_above_hull_meV_per_atom": 0, "magnetic_order": "none"}, "notes_on_the_results": {"notes": ["In μΩ cm, the resistivity is 1207 times the transport coupling, λ_tr, over the square of the plasma energy in eV, times 0.98 for how fully 300 K excites the phonons, and times 0.91 for the rest: the current favours the states that scatter least, and the bands change within kT of the Fermi level. The rise with temperature and the value at 77 K are by Ziman's formula, which at 77 K lay 10 to 80% above the full Boltzmann equation in our tests.", "The mean free path is so short that a real crystal's resistivity would begin to saturate, below the value given. The wire is a square one along a, the best of three directions at right angles, whose walls scatter every electron diffusely. Wires in other directions may differ: in our two tests on cubic metals, they gave up to 7% more in NiAl, and about twice as much in ReO₃.", "The mean free path isn't scaled to the converged plasma energy, and its convergence with the mesh for the Fermi surface wasn't checked. With an eighth of the points on the mesh for the Fermi surface, the resistivity comes out within 1%, and the wire's differs by under 1%. The full mesh's density of states is within 3% of the converged one. The phonons' own mesh wasn't refined. At q = (0, 0, 1.5) and q = (0.5, 0, 0.5) in the reciprocal axes of the cell that is given, where a distortion would double the primitive cell, the phonons are merely interpolated, so an instability there could be missed."]}, "run_times": {"this_property": ["r²SCAN single point, 2 runs (12 atoms): 7 s (49 k-points) and 24 s (500 k-points) on 4 vCPUs (Intel Xeon).", "r²SCAN relaxation (12 atoms, 196 k-points, 3 steps): 10 s on 16 vCPUs (Intel Xeon).", "r²SCAN DFPT electron–phonon coupling with its ground state, Boltzmann resistivity and Eliashberg equations (12 atoms, 128 k-points, 16-point q-mesh, 3,456-point fine k- and q-mesh): 40 min on 60 vCPUs (Intel Xeon).", "Together these used 40 vCPU-hours."]}}